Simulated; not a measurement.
{"formula": "Ag3Au4Al", "space_group": "P4/mmm", "property": "plasma frequency and Fermi velocity", "method": {"name": "r²SCAN", "program": "The DFT code and BoltzTraP2 26.3.1", "known_error": "In our tests on 28 metals, its plasma frequencies missed the measured ones by 13% in the median and were mostly too high, most of all in the magnets Fe and FeSn, at 1.7 and 2.6 times the measured."}, "notes": ["BoltzTraP2 interpolated the bands from 2484 irreducible k-points. The sums over the Fermi surface are at 300 K, without spin–orbit coupling. The plasma frequency is Drude's, unscreened. All electrons are taken to have one mean free path λ, which isn't calculated. Correlations that make electrons heavier are left out."], "values": {"plasma_frequency_eV": 7.34, "rms_fermi_velocity_1e5_m_per_s": 11.6, "resistivity_times_mean_free_path_1e-16_ohm_m2": 11.1, "lowest_plasma_frequency_eV": 7.04, "highest_plasma_frequency_eV": 7.49, "resistivity_times_mean_free_path_along_best_axis_1e-16_ohm_m2": 10.1, "resistivity_times_mean_free_path_along_worst_axis_1e-16_ohm_m2": 13.6}, "structure": {"cell": {"a": 2.971, "c": 15.455}, "sites": [["Ag", "1a", 0, 0, 0], ["Ag", "2g", 0, 0, 0.2575], ["Au", "2h", 0.5, 0.5, 0.1288], ["Au", "2h", 0.5, 0.5, 0.392], ["Al", "1b", 0, 0, 0.5]], "relaxed_in": "r²SCAN", "starting_structure": "a calculated one from the Alexandria database"}, "ground_state": {"method": "r²SCAN", "program": "dft", "energy_above_hull_meV_per_atom": 16, "magnetic_order": "none"}, "notes_on_the_results": {"notes": ["The plasma frequency is 7.49 eV in the ab plane and 7.04 along c, with a root mean square of 7.34. On their own k-mesh, these sums have 0.26 states per eV and atom at the Fermi level.", "The resistivity times λ is 10.1 × 10⁻¹⁶ Ω m² in the ab plane and 13.6 along c, with a harmonic mean of 11.1."]}, "run_times": {"this_property": ["r²SCAN single point with band energies, 2 runs (8 atoms, 507 k-points): 19 s (bands at 70 k-points) and 28 s (bands at 156 k-points) on 4 vCPUs (AMD EPYC).", "r²SCAN single point with band energies, 9 runs (8 atoms, 507 k-points): from 9 s (bands at 387 k-points) to 17 s (bands at 320 k-points) on 16 vCPUs (AMD EPYC), summing to 2.1 min.", "BoltzTraP2, band interpolation and Boltzmann transport, 5 runs (8 atoms, 8 bands): from 20 s (70 irreducible k-points) to 87 s (2,484 irreducible k-points) on 4 vCPUs, summing to 2.8 min.", "Together these used 49 vCPU-minutes."]}}